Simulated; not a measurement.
{"step": "SiH3N(CH3)2* → N(CH3)2* + SiH3*", "covered_by": "N(CH3)2*, 6 in the cell, or 3.9 a nm²", "face": "NbSi₂(10-12)", "about": "Part of a network of reactions for the thermal atomic layer deposition of NbSi2 on itself. The slab was cut from the crystal at rev-vdW-DF2's lattice (a = 4.810, c = 6.607 Å), and is 7.6 Å thick, with its lowest 52% of atoms held and Si outermost. In rev-vdW-DF2 it had the lowest surface energy, by only 1 to 3%, of 24 endings of 6 low-index faces that aren't polar, each in its smallest cell, at chemical potentials midway between those of the film's equilibria with its two neighbouring solids. In rev-vdW-DF2's tests of this slab with Cl, CO and an adatom, a finer k-mesh than the energies' moved an energy of adsorption by up to 0.006 eV (0.5%), a wider cell (where the site was the same) by 0.01 eV (1.0%), and more held layers by 0.03 eV (2.5%), where the percentages are of those energies' mean size.", "method": "Plane-wave PAW DFT in our DFT code. rev-vdW-DF2 made the structures and vibrations, from starts that learned potentials proposed, and r²SCAN+rVV10, optB88-vdW and RPBE are single points on those structures. optB88-vdW is close kin to rev-vdW-DF2, so their agreement shows little. RPBE has no dispersion, so it binds large fragments too weakly, to the slab and to each other. A star marks what is adsorbed. Energies are electronic, with no zero-point energy unless they say so. PET-MAD ran with D3 dispersion. The slab is Nb27Si60, with its lowest 45 atoms held, in a cell of 1.53 nm² by 25 Å, with a dipole correction. Its k-mesh is 2×2 shifted for structures and 3×3 shifted for energies, which are extrapolated from a Gaussian smearing of 0.2 eV. Each energy had a search for lower electronic states. rev-vdW-DF2's also tested for a magnet, and the other methods have spin only where it found one. In a bond or a structure the slab's atoms are marked (s) and the layer's (l), and z is from the slab's highest atom under the layer alone. Atoms count as bonded within 1.22 times the sum of their covalent radii plus 0.1 Å, and hollows of different stacking aren't told apart. Wavenumbers are with the slab held still, so by the reduced mass the stretch of a bond to one of its atoms is too low, by up to about half where that atom is much the lighter. The layer is held still too, so the stretch of a heavy atom's bond to one of its light atoms can be several times too low. The layer's copies are spectators, and whatever the equation names is added to them. Every structure has that same count, which stay whole on the slab but are arranged anew, and its energy is taken against the layer alone, as its own search arranged it, which needn't be the lowest way. What is added can squeeze the spectators into the rest of a small cell, which can cost more than on a wide face at this coverage. Only a metal atom that is added, bare or in a complex, may bond to spectators, and not if one of its ligands is their like. Any other bond to one counts as another species, and so as another step. Whether such a layer would form, or last at a process's temperature, isn't tested here. Each reactant and product is at its lowest found, in a cell of its own with the whole layer. But SiH3N(CH3)2* was sought by landing the free molecule, so a lower form may lie behind a barrier. A path may pass through such a form, and the values still count from the given one.", "the_layer_alone_in_rev-vdW-DF2": {"copies_by_their_bonds": {"N to 1 Nb and 1 Si": 3, "N to 1 Si": 3}}, "search": "The learned potential PET-MAD began 18 scans and 40 guesses with the bonds half made, tried tops in 96 further arrangements of the spectators, and refined the lowest. DFT tried 3 of its lowest paths, and a lower one may exist. Moves between sites, of the spectators too, are taken to be faster than the step.", "known_errors": ["Against 15 barriers of small molecules on Ru, Rh, Ir and NiAl, derived from measurements (three are those of functionals that match molecular beams, one of them RPBE), the mean absolute error was 0.41 eV (46% of the mean size) in rev-vdW-DF2, 0.50 (55%) in r²SCAN+rVV10, 0.35 (39%) in optB88-vdW and 0.16 (18%) in RPBE. On average rev-vdW-DF2 put the 7 from the gas 0.56 eV (77%) too low, the 5 splittings on the surface 0.29 eV (31%) too low and the 3 recombinations 0.28 eV (22%) too high. In rev-vdW-DF2, 29 differences between them of over 0.2 eV (0.87 on average) were 58% off, and 86% had the right sign. So rev-vdW-DF2 missed our pass mark (0.2 eV and 25%, with differences under 50% off and 85% right in sign). RPBE met it. Trends between faces are barely tested. No measured case had a halogen, a precursor or a large ligand, or was on Mo or a silicide.", "That check is of clean faces. Among spectators only two values were checked, water's binding among O on Ru and CO's barrier to burning among O on Rh (with 0.44 of a layer, against the measured 0.5), and the mean absolute error was 0.18 eV (20% of the mean size) in rev-vdW-DF2, 0.33 (37%) in r²SCAN+rVV10, 0.18 (21%) in optB88-vdW and 0.27 (30%) in RPBE. These are too few for a pass.", "A lower arrangement may exist. A fragment that is no step's reactant has seldom had such a start.", "Of 161 random states and tops on covered faces, a search twice as long from another seed found one lower by over 0.1 eV for 29 (18%), by 1.12 eV at most, and only a higher one for 25. It found one for 1 of the 2 that had none.", "In 14 random cases with no spin in the narrower cells, VASP's r²SCAN+rVV10 gave the saddles' heights over their two ends within 0.008 eV of this program's on average (1.0% of their mean size), and 0.04 eV at worst."], "outcome": "On the lowest proposed path DFT found no saddle, and its start relaxed straight to the products. The top is no stationary point: DFT relaxed it with its reacting coordinates held where PET-MAD's path was highest, and with springs on any other bond within the adsorbate that was about to part.", "top_above_the_reactants_eV": {"covered": {"r²SCAN+rVV10": 0.91, "optB88-vdW": 1.48, "RPBE": 2.33}, "clean": {"rev-vdW-DF2": 0.31, "r²SCAN+rVV10": 0.38, "optB88-vdW": 0.31, "RPBE": 0.35}}, "top_above_the_free_molecule_eV": {"covered": {"r²SCAN+rVV10": 0.5, "optB88-vdW": 0.95, "RPBE": 2.66, "signs": "agree"}, "clean": {"rev-vdW-DF2": -1.4, "r²SCAN+rVV10": -1.45, "optB88-vdW": -1.21, "RPBE": -0.21}}, "entrance": "PET-MAD pressed the molecule through the layer onto the slab and lifted it off in several ways, and DFT relaxed only the highest point of the lowest one or two, with the height of its centre held and springs that keep its bonds from stretching far, which can raise it. A point whose layer then moved by over 0.8 Å is passed over, so the easiest way in may be lower. It lay 4.9 Å from the slab, and at -0.23 eV against the free molecule in rev-vdW-DF2. So no clear barrier over the gas was seen, but the potential may hide one further in. The layer moved by up to 0.5 Å in that relaxation, so a point further in may lie higher.", "rates": {"about": "By transition-state theory, at kT/h over the highest in free energy of the top and the two sides, with no tunnelling, diffusion or count of equivalent paths. Where two fragments meet, a constant is per site, and is to be multiplied by both coverages. The adsorbate's atoms vibrate harmonically on a rigid slab, with imaginary modes and those under 50 cm⁻¹ raised to that, which understates the entropy of what is loosely bound. They leave out the layer's own vibrations and the entropy of its arrangements. The products apart have no energy here, so no rise to them is counted.", "°C": [200, 300, 400], "forward": {"rev-vdW-DF2_zero_point_change_to_the_top_eV": -0.04, "rev-vdW-DF2_prefactor_over_the_top_at_300_°C_per_s": "4.0e+09", "log10_rate_constant_per_s": {"rev-vdW-DF2": [-2.3, -0.3, 1.1], "r²SCAN+rVV10": [0.4, 1.9, 3.0], "optB88-vdW": [-5.7, -3.1, -1.2], "RPBE": [-14.7, -10.6, -7.6], "range": [15.1, 12.5, 10.6], "range_without_RPBE": [6.1, 5.0, 4.2]}}, "from_the_gas": {"about": "Of an ideal gas that is trapped at every collision, and then either leaves or takes this step, on 15 sites a nm². It assumes a free way to where the path begins, which may be a ready hole in the layer, so the real chance may be orders of magnitude lower.", "collisions_per_site_and_s_at_10_Pa": [9300.0, 8500.0, 7800.0], "log10_chance_per_collision_if_the_way_in_is_free": {"rev-vdW-DF2": [-15.0, -13.5, -12.4], "r²SCAN+rVV10": [-12.0, -11.0, -10.3], "optB88-vdW": [-16.9, -15.1, -13.7], "RPBE": [-35.0, -30.0, -26.5], "range": [23.0, 19.0, 16.2], "range_without_RPBE": [4.9, 4.1, 3.4]}}}, "in_rev-vdW-DF2": {"apart": {"SiH3N(CH3)2*": "it lies clear of the slab", "SiH3*": "Si to 1 Nb and 1 Si; H to 1 Nb"}, "along_the_path": {"top": {"eV_against_the_top_on_the_structures_mesh": 0.0, "parting_N5–Si10_Å": 2.26, "bonded": "N to 1 Si; Si to 2 Nb and 2 Si; H to 1 Nb (×2)"}, "after": {"eV_against_the_top_on_the_structures_mesh": -0.2, "parting_N5–Si10_Å": 2.98, "bonded": "N to 1 Si; Si to 2 Nb and 2 Si; H to 1 Nb (×2)"}}, "at_the_top": {"bonds_to_the_slab_Å": {"N5–Si(s)": [1.85], "Si10–Si(s)": [2.46, 2.6], "Si10–Nb(s)": [2.71, 2.73], "H11–Nb(s)": [1.92], "H12–Nb(s)": [1.87]}, "own_bonds_Å": {"C1–N5": 1.47, "N5–C6": 1.46, "N5–Si10": 2.26, "Si10–H11": 1.74, "Si10–H12": 1.77, "Si10–H13": 1.51}, "bader_charge_e": -1.07, "bader_charges_e": {"C1": 0.31, "N5": -1.4, "C6": 0.3, "Si10": 1.38}, "work_function_eV": {"the_layer_alone": 3.46, "with_it": 3.3}, "wavenumbers_cm-1": "72 115 159 196 214 229 245 268 295 316 385 503 586 602 652 811 909 975 1025 1030 1066 1119 1131 1209 1371 1396 1412 1420 1433 1438 1441 1571 2048 2875 2892 2938 2946 2972 3059", "to_the_nearest_spectators_Å": ["H11–H(l) 1.88", "H12–H(l) 1.91", "H4–H(l) 2.21"], "structure_Å": "C1 0.00 0.00 2.00; H2 0.32 0.90 1.46; H3 0.56 -0.09 2.95; H4 -1.07 0.11 2.24; N5 0.21 -1.19 1.17; C6 -0.49 -2.32 1.77; H7 -0.31 -3.24 1.20; H8 -0.11 -2.49 2.80; H9 -1.57 -2.14 1.81; Si10 2.37 -1.72 0.74; H11 2.71 -0.03 0.61; H12 4.05 -2.27 0.81; H13 2.48 -1.74 2.24; Si(s) 0.32 -0.94 -0.66; Nb(s) 2.78 0.03 -1.31; Nb(s) 4.19 -2.73 -0.99; Si(s) 1.80 -3.88 -0.31; H(l) 2.43 1.07 2.10; H(l) 4.14 -3.65 2.13; H(l) -3.21 -0.29 1.85"}}, "notes": ["SiH3N(CH3)2* is bound differently on the clean face (N to 1 Si; Si to 2 Nb and 1 Si; H to 1 Nb (×2)), so the two faces' values are of unlike states.", "In RPBE the reactant lies above the free molecule at this structure, so barriers and rates from that state mean little there."], "doubts": ["Some of these results are doubtful; see the notes after them."], "notes_on_the_results": {"doubts": ["In rev-vdW-DF2 3 of 5 starts of SiH3N(CH3)2* didn't stay as they were. The lowest of those became SiH2N(CH3)2* + H*, 0.19 eV below the given state, which may be short-lived.", "In rev-vdW-DF2 2 of 3 starts of SiH3N(CH3)2* on the clean face didn't stay as they were. The lowest of those became SiH2N(CH3)2* + H*, 0.33 eV below the given state, which may be short-lived.", "On PET-MAD 14 of 112 starts of SiH3N(CH3)2* on the clean face broke up, so it may split as it lands. Its state is only the lowest that stayed whole."]}, "run_times": ["a search for a fragment's layers with the learned potential PET-MAD (195 atoms): 8,173 s on 16 vCPUs (AMD EPYC).", "anneals by molecular dynamics, and relaxations with a learned potential, and not DFT (141 atoms): 118 s on one shared H100.", "relaxations with a learned potential, and not DFT (141 atoms): 2 s on one shared H100.", "rev-vdW-DF2 relaxation of a slab in our DFT code, 5 runs (141 atoms): 140 to 825 s each on 16 vCPUs (AMD EPYC, Intel Xeon).", "rev-vdW-DF2 single point on a slab in our DFT code, with a search for lower electronic states, 3 runs (141 to 154 atoms): 25 to 388 s each on 16 vCPUs (AMD EPYC, Intel Xeon).", "a search for a fragment's poses with the learned potential PET-MAD (100 atoms): 944 s on 16 vCPUs (AMD EPYC).", "a search for a step's saddles with the learned potential PET-MAD, 2 runs (100 to 154 atoms): 413 to 2,351 s each on 16 vCPUs (AMD EPYC, Intel Xeon).", "a search for a fragment's poses among spectators with the learned potential PET-MAD (154 atoms): 1,957 s on 16 vCPUs (Intel Xeon).", "rev-vdW-DF2 search for a saddle and its ends in our DFT code, with the learned potential PET-MAD choosing the steps (154 atoms): 1,455 s on 16 vCPUs (Intel Xeon).", "r²SCAN+rVV10 single point on a slab in our DFT code, with a search for lower electronic states, 2 runs (141 to 154 atoms): 207 to 245 s each on 16 vCPUs (AMD EPYC, Intel Xeon).", "optB88-vdW single point on a slab in our DFT code, with a search for lower electronic states, 2 runs (141 to 154 atoms): 44 to 76 s each on 16 vCPUs (AMD EPYC).", "RPBE single point on a slab in our DFT code, with a search for lower electronic states, 2 runs (141 to 154 atoms): 63 to 77 s each on 16 vCPUs (AMD EPYC, Intel Xeon).", "rev-vdW-DF2 force constants of an adsorbate by finite differences in our DFT code, 3 runs (154 atoms): 425 to 867 s each on 16 vCPUs (AMD EPYC, Intel Xeon)."]}